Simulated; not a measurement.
{"formula": "MoCo10B3", "space_group": "Fm-3m", "property": "Bader charges", "method": {"name": "r²SCAN, with Bader's analysis of the density", "program": "our DFT code", "known_error": "In our tests on over 100 crystals, our DFT code's and VASP's mean charges of an element differed by 0.01 e in the median, and by about 0.3 e at most, in perchlorates, where our DFT code's match a calculation with all the electrons."}, "notes": ["Sites are numbered by element in the order of the structure's list, and are given only where an element's atoms differ by 0.05 e or more.", "A Bader charge is not an oxidation state: in a salt it's usually smaller, and in an alloy it also counts how the atoms share the space.", "Our own script averages the atoms' charges, and gives any maximum of the density on a bond between two like atoms of a non-metal or metalloid to those atoms.", "Electrons between the atoms, as in an electride, count as an atom's unless the density has a maximum there.", "The remaining notes are on the crystal's structure and ground state.", "r²SCAN puts the magnetic metals Cr, Fe and Co too low in energy beside many of their compounds, so one that has been made can seem unstable, most of all where that element is among its competing phases.", "r²SCAN can give a metal moments that are too large, or that the real one lacks, and can choose the wrong order."], "structure": {"cell": {"a": 10.36}, "sites": [["Mo", "8c", 0.25, 0.25, 0.25], ["Co", "32f", 0.3821, 0.3821, 0.3821], ["Co", "48h", 0, 0.1706, 0.1706], ["B", "24e", 0.2741, 0, 0]], "relaxed_in": "r²SCAN", "starting_structure": "a calculated one from the Alexandria database"}, "values": {"mean_charges_e": {"Mo": 0.8, "Co": 0.06, "B": -0.46}, "charges_of_unlike_sites_e": {"Co1": -0.02, "Co2": 0.11}, "mean_basin_volumes_Å3": {"Mo": 13.2, "Co": 10.4, "B": 7.4}}, "ground_state": {"method": "r²SCAN", "program": "our DFT code", "energy_above_hull_meV_per_atom": 65, "magnetic_order": "ferromagnetic"}, "run_times": {"this_property": ["Our DFT code, r²SCAN single point with Bader charges (28 atoms, 7×7×7 k-mesh, spin-polarised): 94 s on 16 vCPUs (Intel Xeon)."]}}